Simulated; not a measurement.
{"title": "H₂Se(g) → SeH* + H*, at two bonded surface atoms (bare Ga and bare Sb) on GaSb(110)", "sort": "dissociative adsorption", "process": "epitaxy on GaSb from the vapour, or its doping, pretreatment or contamination", "equation": "H₂Se(g) → SeH* + H*", "surface": "GaSb(110): unreconstructed, and the face of cleavage rather than the usual one of growth. It is clean. The site is two bonded surface atoms (Ga and Sb), which are bare. In the equation, * marks a group on the surface.", "molecules": ["hydrogen selenide"], "series": [{"series": "dissociative adsorption, as the reaction changes (crystal: GaSb; face: (110); cover of the other sites: none; at two bonded surface atoms (bare Ga and bare Sb))", "what_changes": "the reaction", "here": "H₂Se(g) → SeH* + H*"}, {"series": "dissociative adsorption, as the crystal changes (reaction: H₂Se(g) → SeH* + H*; face: (110); cover of the other sites: none; site: two bonded surface atoms)", "what_changes": "the crystal", "here": "GaSb, at two bonded surface atoms (bare Ga and bare Sb)"}], "method": {"slab": "The slab has 5 atomic layers, and was built at the bulk's r²SCAN+rVV10 lattice constants. Its lowest layer is held, as is the underside's ending of H. The top's reconstruction and cover were chosen, and weren't tested against others. For this record DFT relaxed all but the 24 held atoms of the slab's 72 (Ga₃₀Sb₃₀H₁₂), in a periodic cell of 12.95 by 12.21 Å at 90° (1.58 nm²) that is 25 Å high.", "dft": "Plane-wave PAW DFT in our DFT code, with a cutoff of 510 eV (around which the plane waves fade out), a 2×2 mesh of k-points shifted from Γ by 0.5 and 0.5 of a step, Gaussian smearing of 0.02 eV and a dipole correction. Each gas is one molecule in a box, at the same cutoff. Structures were converged on r²SCAN+rVV10's own forces, to 0.03 eV/Å unless a doubt says otherwise, by our optimiser, in which a learned potential only chooses the next point. Each energy is then a single point with a search for lower electronic states, magnetic ones included. The values in HSE06-D3(BJ), rev-vdW-DF2, RPBE and ωB97M-V are such single points on r²SCAN+rVV10's structures, and not those methods' own minima or saddles. RPBE has no dispersion term, so can put a state that dispersion binds, as it does a large adsorbed molecule, far too high.", "search": "Paths were searched with the potential PET-MAD (PET-MAD-S 1.6, learned from r²SCAN without spin), with D3(BJ) added. From 2 choices of reacting atoms it relaxed 97 poses with the bonds half made, tried to climb from 16 of them to saddles, and drove the bonds from 10 other starts, and found 9 paths, repeats included. The choices were of these sorts: SeH goes to the Ga atom and H to the Sb atom; SeH goes to the Sb atom and H to the Ga atom. 3 of the lowest paths were then tried in DFT. The record gives one that runs downhill from the gas if there is one, and otherwise the lowest, preferring those without side reactions. Each saddle has a negative curvature in DFT, and was followed down on both sides. A lower path, or another reaction altogether, may exist. Any barrier between the gas and the path's start wasn't searched for in DFT.", "zero_point_terms": "They are harmonic, from the vibrations of 9 atoms at and around the reacting bonds, with all the others held. Each is for r²SCAN+rVV10's own states, and needn't suit a method whose value is between others.", "warnings": "The optimiser's points go through the program's interface for dynamics, which can warn of a trajectory's energy whenever the search jumps to an unrelated structure. A real change of electronic state at a given structure shows against its single point, and is then listed as a doubt."}, "known_errors": ["This sort of step missed our check against measurements. Against 3 measured activation energies of hydrides' and HCl's sticking on Si(001) and Ge(001), with zero-point terms added and the lowest of our mechanisms for each, r²SCAN+rVV10 was off by 0.33 eV on average (98% of their mean size), and too low in each. On the same structures the error was 0.26 eV (77%) in HSE06-D3(BJ), 0.21 eV (62%) in rev-vdW-DF2, 0.19 eV (57%) in RPBE. An apparent activation energy of sticking is only a rough measure of the saddle's energy from the gas.", "In 94 random steps of this kind, a second search with two to four times the tries found a path more than 0.1 eV lower, or one with no barrier, in 6, where barriers averaged 1.0 eV. Six slower ones hadn't ended, and neither search can find a mechanism that wasn't among its routes.", "On our structures, mostly of non-metals, VASP's single points repeated 133 of r²SCAN+rVV10's barriers to 0.008 eV on average (1% of their mean size), and 159 reaction energies to 0.012 eV (1%). A finer k-mesh moved such values by under 0.01 eV on average (under 1%), and by 0.17 eV at most.", "Energies are electronic ones, extrapolated to no smearing, with no zero-point, thermal or entropy terms and no spin–orbit coupling. They hold for this slab and coverage, and the slab's size wasn't varied for this case."], "reacting_bonds": {"site_and_mechanism": "SeH goes to the Ga atom and H to the Sb atom", "bonds_to_form": ["Se73–Ga8", "H74–Sb4"], "bonds_to_break": ["Se73–H74"]}, "outcome": "One saddle was found on the path.", "values": [{"quantity": "barrier", "definition": "The energy of the saddle less that of the adsorbed complex. The path itself starts 0.07 eV above the latter, and no barrier between those two was calculated.", "eV": {"r²SCAN+rVV10": 0.84, "HSE06-D3(BJ)": 0.91, "rev-vdW-DF2": 0.83, "RPBE": 0.81, "ωB97M-V": 1.04}, "agreement": "The slab's 4 methods with dispersion span 0.21 eV, or 25% of r²SCAN+rVV10's value.", "zero_point_term_to_add_eV": {"r²SCAN+rVV10": -0.08}}, {"quantity": "saddle's energy from the gas", "definition": "The energy of the saddle less that of the reactants apart. It's negative where the saddle lies below the gas's level.", "eV": {"r²SCAN+rVV10": 0.02, "HSE06-D3(BJ)": -0.06, "rev-vdW-DF2": 0.12, "RPBE": 0.59, "ωB97M-V": 0.33}, "agreement": "The slab's 4 methods with dispersion disagree on the sign, and span 0.39 eV.", "zero_point_term_to_add_eV": {"r²SCAN+rVV10": -0.03}}, {"quantity": "reverse barrier", "definition": "The energy of the saddle less that of the path's end.", "eV": {"r²SCAN+rVV10": 0.98, "HSE06-D3(BJ)": 1.06, "rev-vdW-DF2": 0.91, "RPBE": 0.95, "ωB97M-V": 1.3}, "agreement": "The slab's 4 methods with dispersion span 0.39 eV, or 40% of r²SCAN+rVV10's value.", "zero_point_term_to_add_eV": {"r²SCAN+rVV10": -0.05}}, {"quantity": "adsorption energy", "definition": "The energy of the adsorbed complex less that of the reactants apart. It's negative where the gas binds, before it reacts. Only places near the reacting sites were searched.", "eV": {"r²SCAN+rVV10": -0.82, "HSE06-D3(BJ)": -0.97, "rev-vdW-DF2": -0.71, "RPBE": -0.22, "ωB97M-V": -0.72}, "agreement": "The slab's 4 methods with dispersion agree on the sign, and span 0.26 eV, or 32% of r²SCAN+rVV10's value. RPBE, without dispersion, has the same sign as r²SCAN+rVV10.", "zero_point_term_to_add_eV": {"r²SCAN+rVV10": 0.05}}, {"quantity": "reaction energy", "definition": "The energy of the path's end less that of the reactants apart. It's negative where the step releases energy. The product is the minimum in which this path ends, and may not be the lowest.", "eV": {"r²SCAN+rVV10": -0.96, "HSE06-D3(BJ)": -1.12, "rev-vdW-DF2": -0.79, "RPBE": -0.36, "ωB97M-V": -0.98}, "agreement": "The slab's 4 methods with dispersion agree on the sign, and span 0.33 eV, or 34% of r²SCAN+rVV10's value. RPBE, without dispersion, has the same sign as r²SCAN+rVV10.", "zero_point_term_to_add_eV": {"r²SCAN+rVV10": 0.03}}], "rate_constants": {"about": "log₁₀ of rates in s⁻¹ over one saddle at one site, by harmonic transition-state theory. Each takes its method's energies, and r²SCAN+rVV10's quantum vibrations of the atoms that the zero-point terms cover, with those under 50 cm⁻¹ raised to that. The spread is that of the methods with dispersion. It isn't the whole error, since tunnelling, other paths, anharmonic motion and the other atoms' entropy are left out. None is given where a barrier is too low for the theory, or from a molecule that the method binds by under 3kT. They haven't been checked against measurements, and aren't rates of growth or etching.", "tables": [{"of": "From the gas over the saddle. It's for a free site and an ideal gas at 1 Torr, and holds while adsorbed molecules mostly desorb again. None is given where they would mostly fill the site.", "rates": [{"celsius": 400, "log10_per_second": {"r²SCAN+rVV10": 2.0, "HSE06-D3(BJ)": 2.6, "rev-vdW-DF2": 1.2, "RPBE": -2.3, "ωB97M-V": -0.3}, "spread_in_decades": 2.9}, {"celsius": 550, "log10_per_second": {"r²SCAN+rVV10": 2.1, "HSE06-D3(BJ)": 2.6, "rev-vdW-DF2": 1.5, "RPBE": -1.4, "ωB97M-V": 0.2}, "spread_in_decades": 2.4}, {"celsius": 700, "log10_per_second": {"r²SCAN+rVV10": 2.2, "HSE06-D3(BJ)": 2.6, "rev-vdW-DF2": 1.6, "RPBE": -0.8, "ωB97M-V": 0.6}, "spread_in_decades": 2.0}]}, {"of": "From the adsorbed complex over the saddle. The molecule can desorb instead, so this doesn't rank gases by how readily they react.", "rates": [{"celsius": 400, "log10_per_second": {"r²SCAN+rVV10": 7.0, "HSE06-D3(BJ)": 6.4, "rev-vdW-DF2": 7.1, "RPBE": null, "ωB97M-V": 5.5}, "spread_in_decades": 1.6}, {"celsius": 550, "log10_per_second": {"r²SCAN+rVV10": 8.1, "HSE06-D3(BJ)": 7.6, "rev-vdW-DF2": 8.2, "RPBE": null, "ωB97M-V": 6.8}, "spread_in_decades": 1.4}, {"celsius": 700, "log10_per_second": {"r²SCAN+rVV10": 8.8, "HSE06-D3(BJ)": 8.5, "rev-vdW-DF2": 8.9, "RPBE": null, "ωB97M-V": 7.8}, "spread_in_decades": 1.1}]}, {"of": "Backwards from the path's end over the saddle.", "rates": [{"celsius": 400, "log10_per_second": {"r²SCAN+rVV10": 5.7, "HSE06-D3(BJ)": 5.1, "rev-vdW-DF2": 6.2, "RPBE": 5.9, "ωB97M-V": 3.3}, "spread_in_decades": 2.9}, {"celsius": 550, "log10_per_second": {"r²SCAN+rVV10": 7.0, "HSE06-D3(BJ)": 6.5, "rev-vdW-DF2": 7.4, "RPBE": 7.2, "ωB97M-V": 5.0}, "spread_in_decades": 2.4}, {"celsius": 700, "log10_per_second": {"r²SCAN+rVV10": 7.9, "HSE06-D3(BJ)": 7.4, "rev-vdW-DF2": 8.2, "RPBE": 8.0, "ωB97M-V": 6.2}, "spread_in_decades": 2.0}]}]}, "states": {"about": "All of these are r²SCAN+rVV10's, unless a key names another method. An atom's number is its place in the cell, and a bonded neighbour is any atom within about 1.3 times the sum of the covalent radii, which at a saddle can be a mere contact. Energies count from the surface before the step, with any arriving gas far away. An imaginary wavenumber is from DFT's curvature along a direction that the optimiser's model gave, so its size is a lower limit. Stiff vibrations are the harmonic ones above 1300 cm⁻¹, of the atoms around the reacting bonds alone. A slab's gap and edges are those of the whole thin slab at its k-points, surface states and underside included, so they aren't the material's own. Those points omit Γ, so they can overstate even the slab's gap, and serve only to compare states. Where a molecule has no bound empty level, its LUMO is a state of its box. The dipole is the whole cell's, and is positive where its positive end is on top.", "in_order": [{"state": "the surface before the step", "is": "a minimum", "bonded_neighbours_Å": {"Sb4": "Ga7 2.63, Ga8 2.63, Ga16 2.67", "Ga8": "Sb20 2.61, Sb5 2.63, Sb4 2.63"}, "bader_charges_e": {"Sb4": -0.29, "Ga8": 0.33}, "gap_eV": {"r²SCAN+rVV10": 1.35, "HSE06-D3(BJ)": 1.69}, "band_edges_from_the_vacuum_eV": {"r²SCAN+rVV10": {"highest_filled": -5.06, "lowest_empty": -3.72}, "HSE06-D3(BJ)": {"highest_filled": -5.2, "lowest_empty": -3.51}}, "dipole_e_Å": 0.03}, {"state": "the arriving gas", "is": "a molecule of H₂Se", "lengths_Å": {"Se73–H74": 1.46}, "stiff_vibrations_per_cm": [2427, 2441], "bonded_neighbours_Å": {"Se73": "H75 1.46, H74 1.46", "H74": "Se73 1.46"}, "bader_charges_e": {"Se73": 0.15, "H74": -0.08}, "homo_lumo_gap_eV": {"r²SCAN+rVV10": 5.63, "HSE06-D3(BJ)": 5.88}}, {"state": "the adsorbed complex", "is": "a minimum off the path, the lowest that was found with the gas whole, which may lie at another site", "energy_eV": -0.82, "lengths_Å": {"Se73–H74": 1.5, "Se73–Ga8": 2.65, "H75–Sb11": 2.7}, "stiff_vibrations_per_cm": [2016, 2067], "bonded_neighbours_Å": {"Ga8": "Sb20 2.63, Sb4 2.66, Sb5 2.66, Se73 2.65", "Sb11": "Ga2 2.62, Ga3 2.63, Ga23 2.68", "Se73": "H74 1.50, H75 1.50, Ga8 2.65", "H74": "Se73 1.50", "H75": "Se73 1.50"}, "bader_charges_e": {"Ga8": 0.41, "Sb11": -0.35, "Se73": 0.06, "H74": -0.01, "H75": -0.01, "sum over the atoms from the gas": 0.03}, "gap_eV": {"r²SCAN+rVV10": 1.37, "HSE06-D3(BJ)": 1.72}, "dipole_e_Å": 0.17}, {"state": "the path's start", "is": "a minimum", "energy_eV": -0.75, "lengths_Å": {"Se73–Ga8": 2.69, "H74–Sb4": 3.49, "Se73–H74": 1.47}}, {"state": "the saddle", "is": "a saddle", "energy_eV": 0.02, "lengths_Å": {"Se73–Ga8": 2.51, "H74–Sb4": 1.89, "Se73–H74": 2.02}, "angles_deg": {"H74–Se73–Ga8": 71, "Se73–H74–Sb4": 127}, "imaginary_wavenumber_per_cm": 708, "stiff_vibrations_per_cm": [2354], "bonded_neighbours_Å": {"Sb4": "H74 1.89, Ga7 2.62, Ga8 2.65, Ga16 2.66", "Ga8": "Se73 2.51, Sb20 2.60, Sb5 2.64, Sb4 2.65", "Se73": "H75 1.47, Ga8 2.51", "H74": "Sb4 1.89"}, "bader_charges_e": {"Sb4": -0.23, "Ga8": 0.48, "Se73": -0.2, "H74": -0.05, "sum over the atoms from the gas": -0.32}, "gap_eV": {"r²SCAN+rVV10": 1.37, "HSE06-D3(BJ)": 1.72}, "dipole_e_Å": -0.02}, {"state": "the path's end", "is": "a minimum", "energy_eV": -0.96, "lengths_Å": {"Se73–Ga8": 2.37, "H74–Sb4": 1.71, "Se73–H74": 4.55}, "stiff_vibrations_per_cm": [1931, 2308], "bonded_neighbours_Å": {"Sb4": "H74 1.71, Ga7 2.63, Ga16 2.66, Ga8 2.74", "Ga8": "Se73 2.37, Sb5 2.63, Sb20 2.65, Sb4 2.74", "Se73": "H75 1.47, Ga8 2.37", "H74": "Sb4 1.71"}, "bader_charges_e": {"Sb4": 0.03, "Ga8": 0.57, "Se73": -0.34, "H74": -0.28, "sum over the atoms from the gas": -0.7}, "gap_eV": {"r²SCAN+rVV10": 1.36, "HSE06-D3(BJ)": 1.72}, "dipole_e_Å": -0.13}]}, "structures": {"about": "Positions in Å of the reacting groups and the atoms that hold them, with the vacuum along +z. The slab is periodic in its plane, so two bonded atoms may be printed a cell apart. The minima and saddles are r²SCAN+rVV10's.", "the path's start": "Sb4 2.17 4.29 16.28; Sb5 6.47 4.28 16.29; Ga7 0.00 5.56 15.54; Ga8 4.32 5.75 15.76; Ga16 2.15 3.02 13.95; Sb20 4.32 7.54 13.83; Se73 4.38 7.39 17.90; H74 3.31 6.65 18.59; H75 3.40 8.41 17.40", "the saddle": "Sb4 2.20 4.49 15.95; Sb5 6.46 4.28 16.28; Ga7 -0.10 5.65 15.49; Ga8 4.44 5.91 15.81; Ga16 2.14 2.83 13.87; Sb20 4.36 7.61 13.84; Se73 3.91 6.60 18.17; H74 2.75 5.01 17.68; H75 2.78 7.45 17.78", "the path's end": "Sb4 2.22 4.61 15.87; Sb5 6.49 4.22 16.32; Ga7 -0.18 5.65 15.52; Ga8 4.57 6.01 16.07; Ga16 2.17 2.94 13.81; Sb20 4.34 7.51 13.90; Se73 4.48 7.24 18.10; H74 2.01 3.53 17.17; H75 3.41 8.14 17.62"}, "run_times": ["relaxations with the learned potential PET-MAD and D3(BJ) (72 atoms): 19 s on 8 vCPUs (AMD EPYC).", "search for the step's paths with the learned potential PET-MAD and D3(BJ) (75 atoms): 464 s on 16 vCPUs (Intel Xeon).", "r²SCAN+rVV10 relaxation in our DFT code, with the learned potential PET-MAD choosing the steps, 4 runs (72 to 75 atoms): 76 to 127 s each on 16 vCPUs (AMD EPYC, Intel Xeon).", "r²SCAN+rVV10 single point in our DFT code, with a search for lower electronic states, 7 runs (72 to 75 atoms): 120 to 326 s each on 16 vCPUs (AMD EPYC, Intel Xeon).", "r²SCAN+rVV10 relaxation of a molecule in our DFT code, with the learned potential PET-MAD choosing the steps (3 atoms): 20 s on 8 vCPUs (AMD EPYC).", "r²SCAN+rVV10 single point of a molecule in our DFT code, with a search for lower electronic states (3 atoms): 17 s on 8 vCPUs (AMD EPYC).", "r²SCAN+rVV10 search for saddles and their ends in our DFT code, with the learned potential PET-MAD choosing the steps (75 atoms): 1,694 s on 16 vCPUs (Intel Xeon).", "rev-vdW-DF2 single point of a molecule in our DFT code, with a search for lower electronic states (3 atoms): 12 s on 8 vCPUs (AMD EPYC).", "RPBE single point of a molecule in our DFT code, with a search for lower electronic states (3 atoms): 6 s on 8 vCPUs (AMD EPYC).", "HSE06-D3(BJ) single point of a molecule in our DFT code, with a search for lower electronic states (3 atoms): 12 s on 8 vCPUs (AMD EPYC).", "ωB97M-V single point of a molecule in our DFT code, with a search for lower electronic states (3 atoms): 125 s on 8 vCPUs (Intel Xeon).", "rev-vdW-DF2 single point in our DFT code, with a search for lower electronic states (72 atoms): 244 s on 16 vCPUs (Intel Xeon).", "RPBE single point in our DFT code, with a search for lower electronic states (72 atoms): 97 s on 16 vCPUs (Intel Xeon 6975P-C).", "HSE06-D3(BJ) single point in our DFT code, with a search for lower electronic states (72 atoms): 32 s on one H100.", "ωB97M-V single point in our DFT code, with a search for lower electronic states (72 atoms): 73 s on one H100.", "rev-vdW-DF2 single points on 3 structures in our DFT code, with a search for lower electronic states (75 atoms): 460 s on 16 vCPUs (Intel Xeon).", "RPBE single points on 3 structures in our DFT code, with a search for lower electronic states (75 atoms): 361 s on 16 vCPUs (Intel Xeon).", "HSE06-D3(BJ) single points on 3 structures in our DFT code, with a search for lower electronic states (75 atoms): 84 s on one H100.", "ωB97M-V single points on 3 structures in our DFT code, with a search for lower electronic states (75 atoms): 233 s on one H100.", "r²SCAN+rVV10 force constants by finite differences in our DFT code, 4 runs (72 to 75 atoms): 1,025 to 2,333 s each on 16 vCPUs (AMD EPYC 9755, Intel Xeon).", "r²SCAN+rVV10 force constants by finite differences in our DFT code (3 atoms): 35 s on 8 vCPUs (AMD EPYC)."]}